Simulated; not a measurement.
{"material": "amorphous Si₆₀B₂₁Al₁₉ oxide", "nominal_atomic_percent": {"Al": 6.79, "B": 7.5, "O": 64.29, "Si": 21.43}, "how_its_cells_were_made": "The learned potential PET-MAD-S 1.6 cooled 6 melts of about 98 atoms (starting temperature 4200 to 4500 K) at 120 K/ps, with its pressure corrected to DFT's, to 45% of their starting temperature, and then to 300 K in a few ps. VASP, in r²SCAN+rVV10 without spin, then relaxed each glass's atoms and volume at 0 K. Springs kept the hot anions from pairing. So fast a quench leaves more disorder than a real glass has, and the composition may really crystallise or unmix.", "cell": "Number 6 of 6. One cell's values scatter about the glass's.", "atoms_in_the_cell": {"Al": 7, "B": 7, "O": 63, "Si": 21}, "structure": {"method": "A learned potential's quench, last relaxed in r²SCAN+rVV10 by our DFT code.", "cubic_cell_side_angstrom": 11.047, "positions_angstrom": {"Al": [[1.34, 1.98, 9.65], [3.27, 5.53, 4.06], [4.16, 7.69, 5.57], [3.39, 10.35, 5.25], [1.65, 8.13, 7.22], [5.84, 0.38, 8.66], [2.04, 11.01, 2.65]], "B": [[0.1, 10.16, 9.15], [0.41, 8.45, 10.75], [1.58, 10.53, 0.03], [8.77, 0.45, 9.02], [3.62, 6.73, 8.82], [0.96, 6.41, 0.92], [6.51, 7.24, 7.46]], "O": [[5.46, 0.82, 1.66], [3.4, 7.29, 3.86], [0.91, 0.04, 9.93], [10.67, 9.04, 9.8], [7.49, 9.26, 4.94], [2.48, 7.38, 8.49], [2.77, 8.8, 6.03], [8.65, 3.57, 9.41], [10.61, 4.41, 5.31], [4.03, 4.96, 2.66], [9.64, 8.35, 3.58], [5.49, 1.25, 10.09], [9.8, 3.21, 0.66], [8.4, 6.13, 2.9], [6.32, 9.3, 2.62], [5.66, 4.38, 6.53], [2.91, 0.65, 6.17], [3.57, 0.26, 3.56], [9.37, 6.56, 5.39], [9.38, 10.85, 3.96], [4.82, 2.62, 3.45], [5.06, 1.29, 7.41], [0.25, 3.48, 2.67], [0.76, 9.69, 7.76], [0.64, 6.89, 6.5], [10.93, 6.03, 3.35], [4.87, 3.18, 0.83], [1.89, 4.61, 4.37], [4.84, 9.31, 4.88], [6.85, 7.77, 8.68], [4.03, 8.52, 1.61], [9.78, 9.33, 6.1], [3.9, 5.45, 8.34], [7.96, 4.19, 5.28], [0.77, 5.09, 0.76], [9.14, 1.12, 10.14], [6.17, 8.71, 0.04], [9.33, 2.75, 7.0], [1.96, 9.32, 3.1], [7.33, 2.41, 0.49], [6.3, 6.05, 4.48], [10.01, 10.9, 8.39], [1.92, 6.9, 1.77], [6.07, 6.85, 1.93], [7.63, 0.27, 8.42], [1.47, 9.17, 0.2], [0.73, 0.81, 3.41], [0.13, 2.92, 8.82], [6.09, 0.38, 4.17], [2.67, 1.66, 8.65], [5.2, 9.82, 8.86], [3.71, 5.84, 5.77], [6.56, 4.34, 2.48], [9.64, 2.25, 4.4], [10.04, 5.14, 7.71], [5.37, 7.57, 6.82], [2.18, 0.22, 0.94], [0.15, 7.21, 0.14], [3.36, 3.29, 6.77], [10.97, 0.58, 5.92], [7.36, 6.28, 6.94], [1.28, 2.6, 0.23], [4.49, 7.31, 9.7]], "Si": [[4.99, 1.05, 3.18], [6.21, 9.81, 4.14], [10.52, 0.88, 4.35], [5.78, 1.88, 0.43], [5.03, 3.79, 2.32], [10.47, 5.89, 6.37], [10.61, 10.43, 6.89], [6.82, 5.24, 5.83], [8.69, 2.6, 10.73], [2.78, 8.05, 2.52], [6.81, 5.85, 2.93], [4.12, 4.7, 6.92], [0.3, 3.56, 1.02], [9.85, 3.61, 8.31], [5.64, 8.46, 9.55], [5.64, 8.35, 1.5], [9.57, 6.77, 3.78], [0.45, 4.58, 3.8], [9.06, 9.43, 4.63], [9.27, 3.32, 5.52], [3.51, 1.71, 7.27]]}}, "density": {"method": "The volume that VASP's r²SCAN+rVV10 gave after the learned potential's quench.", "known_error": "It was 4% from the measured density (root mean square) in 45 oxide glasses and dense films.", "g_per_cm3": 2.29}, "thermal_conductivity": {"method": "Calculated by the harmonic theory of Allen and Feldman, in r²SCAN+rVV10 without spin, by our plane-wave PAW DFT code. That relaxed the cell's atoms again at its volume, to 0.003 eV/Å, and found its force constants by perturbation theory, at 500 eV and Γ. They were interpolated to 4×4×4 wavevectors, with the long-ranged forces of the Born charges. A mode's diffusivity sums its couplings to the others by the heat flux, and we gave that sum's delta function a Gaussian's standard deviation of 1.6 meV, which is four spacings of the lower half of the modes. The modes have Bose–Einstein statistics, and the structure is frozen at every temperature. Anharmonicity, the long free paths of sound waves, any electrons' heat and a film's interfaces are left out.", "known_error": "It usually reads low, and it failed its check on films. For about 55 bulk oxide glasses at room temperature, it gave a median 0.8 of the measured value, and 0.65 to 1.1 for eight in ten. About a quarter of those were measured as diffusivities, which we multiplied by our own heat capacities. For 19 oxide and nitride films the median was 0.8 too, but that range was 0.5 to 1.6, and it predicted the changes between one laboratory's films no better than assuming none. In–Zn and In–Ga–Zn oxides read 0.45 to 0.75, and no oxide of Hf or Zr could be checked. Other temperatures are nearly unchecked, and the cold values can be much lower still, as Si₃N₄'s was at 100 K.", "at_300_k_w_per_m_k": 0.883, "along_x_y_and_z_at_300_k_w_per_m_k": [0.803, 0.979, 0.867], "by_temperature_w_per_m_k": {"100 K": 0.428, "150 K": 0.602, "200 K": 0.726, "250 K": 0.816, "300 K": 0.883, "400 K": 0.975, "500 K": 1.03, "600 K": 1.07}}, "dielectric_response": {"method": "Perturbation theory in r²SCAN+rVV10 by our DFT code, on a shifted 2×2×2 mesh, with the ions' part from the harmonic modes at Γ. One soft mode can dominate that part in a cell.", "known_error": "These weren't themselves checked against measurements. In 356 oxide cells both constants were a median 2% above those of a method in VASP, whose static constant erred by about 25% against measured oxides. That one was 1.6 to 1.8 times too high for five of nine films with much La or Zr, and only 0.4 to 0.6 of the four highest measured constants, those of Nb₂O₅, SrTa₂O₆, LaLuO₃ and a bismuth borate.", "electronic_dielectric_constant": 2.24, "static_dielectric_constant": 4.37, "mean_born_charges_e": {"Al": 2.74, "B": 2.23, "O": -1.61, "Si": 3.16}}, "run_times": ["r²SCAN+rVV10 relaxation, perturbation theory with a field and Allen–Feldman sums in our DFT code (98 atoms): 433 s on 16 vCPUs (AMD EPYC)."]}